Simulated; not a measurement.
{"formula": "Ni2ZrIn", "space_group": "Pmma", "property": "optical response and colour of a metal", "method": {"name": "r²SCAN", "program": "dft", "known_error": "In our tests on 21 metals, its reflectance near 633 nm missed the measured one by 4 percentage points in the median, but by 19 to 28 in copper, TiN and AuAl₂, and in an earlier test by 38 in VN."}, "notes": ["The spectrum is that of independent particles, without local fields or spin–orbit coupling. The free electrons' damping isn't calculated, but taken as 0.1 eV. The transitions between bands are smeared by 0.1 eV, and their lifetimes, which would smooth peaks and dips, are left out.", "A reflectance is a flat surface's at normal incidence, and the colour is that of its mirror reflection in daylight. They and ε are means over polarisations. The film is free-standing and has that mean ε, and the sunlight is AM1.5G. The sphere is far smaller than the wavelength, and a value for a range is a mean over photon energy.", "The lowest plasmon is taken as the first energy at which ε₁ rises through zero with an ε₂ under 2, or under 5 if that zero is sharp. The strongest peak of energy loss can lie far higher. Over 8 eV ε₁ often grazes zero, so the plasmon can be many eV wide, and another zero could have counted. Its energy hasn't been tested against measurement."], "caution": "The crystal's structure or ground state is in some doubt; see the notes after the results.", "structure": {"cell": {"a": 4.892, "b": 3.91, "c": 6.769}, "sites": [["Ni", "2a", 0, 0, 0], ["Ni", "2f", 0.25, 0.5, 0.1165], ["Zr", "2f", 0.25, 0.5, 0.7434], ["In", "2e", 0.25, 0, 0.3658]], "relaxed_in": "r²SCAN", "starting_structure": "a calculated one from the Alexandria database"}, "values": {"unscreened_plasma_energy_of_free_electrons_eV": 3.68, "least_unscreened_plasma_energy_over_polarisations_eV": 2.48, "polarisation_of_plasmon_and_onset": "along b", "lowest_plasmon_eV": 13.5, "interband_onset_eV": null, "reflectance_percent": {"450 nm": 52, "550 nm": 55, "633 nm": 59, "650 nm": 60}, "permittivity_at_633_nm": {"ε1": -4.3, "ε2": 22}, "interband_ε2": {"0.5 eV": 50, "0.75 eV": 51, "1 eV": 47, "1.25 eV": 38, "1.5 eV": 31, "2 eV": 21, "3 eV": 15, "5 eV": 8.1}, "plasmonic_quality_−ε1/ε2_at_633_nm": 0.19, "colour_CIELAB": {"L*": 79, "a*": 1, "b*": 4, "C*": 4}, "sunlight_absorbed_by_an_opaque_piece_percent": 39, "daylight_through_a_10_nm_film_percent": 23, "width_of_hyperbolic_range_eV": 0.0, "absorption_of_a_small_sphere_in_water_um2_per_um3": {"400 to 700 nm": 15, "700 to 1350 nm": 4.1}, "mean_interband_ε2_from_800_to_2500_nm": 43}, "ground_state": {"method": "r²SCAN", "program": "dft", "energy_above_hull_meV_per_atom": 40, "magnetic_order": "none"}, "notes_on_the_results": {"notes": ["The free electrons' plasma energy is 3.68 eV (3.4 along a, 4.8 along b and 2.5 along c). The plasmon is given for light polarised along b, where the crystal conducts best. With the transitions between bands, the lowest plasmon lies at 13.50 eV, where that polarisation's ε₁ rises through zero and ε₂, with the free electrons' part, is 0.99.", "For light polarised along b, the ε₂ of the transitions between bands is already over 1 at 0.3 eV, the lowest energy that is looked at, so no onset is given. A clear window, in which it stays under 1 just above the plasmon, is looked for only where the plasmon lies under 5 eV.", "At 633 nm, by axis, ε is −8.3 + 29i along a, −3.9 + 15i along b and −0.67 + 23i along c. Depending on the polarisation, it reflects 65% along a, 55% along b and 56% along c, a contrast of 10 points.", "The absorption of a small sphere of it in water has no strong, clear peak between 0.5 and 5 eV, but rises to 66 μm² per μm³ by 5 eV. The sphere's plasmon needs ε₁ near −3.5 and a small ε₂.", "From 0.3 eV, the lowest energy that is looked at, to 1.84 eV, ε₁ is negative for one polarisation and positive for another, and that is the widest of several such stretches. But to count as hyperbolic it has to be larger in size than ε₂ in both, and no such range is 0.05 eV wide. Within that stretch it comes nearest at 0.52 eV, where ε is −9.9 + 59i along a, −49 + 61i along b and 32 + 56i along c.", "The remaining notes are on the crystal's structure and ground state.", "Another structure of this formula, one from the Materials Project in space group Fm-3m, lies 39 meV per atom below the crystal."]}, "run_times": {"this_property": ["r²SCAN single point with independent-particle optics (8 atoms, 480 k-points, 240-point k-mesh for the optics, 132 bands, k·p interpolation between the k-points): 2.6 min on 4 vCPUs (Intel Xeon)."]}}